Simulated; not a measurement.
{"formula": "ZnCr2O4", "space_group": "Fd-3m", "property": "the paramagnet's gap, local moment and mass enhancement, from its frontier d bands alone", "method": {"name": "DMFT on the frontier bands, starting from the crystal as relaxed in r²SCAN+U (U = 1 eV on Cr)", "program": "w2dynamics 1.1.5; Quantum ESPRESSO 7.5; our DFT code; TRIQS 4.0.2", "settings": {"bands": "r2scan", "kelvin": 600}, "run_in": "r²SCAN+DMFT on the frontier bands at 600 K", "by_quantity": ["band gap: r²SCAN+DMFT on the frontier bands at 600 K, paramagnetic"], "in_general": "Dynamical mean-field theory, by quantum Monte Carlo without magnetic order, on only the r²SCAN d bands at the Fermi level, which must stand apart. U and J come from the constrained RPA, raised by 15% (PBEsol's by 30%) where only some d orbitals count. Only density–density terms are kept. Correlations between atoms, spin–orbit coupling and other bands, which may narrow a gap, are left out. Quantum ESPRESSO gives the bands, our DFT code U and J, w2dynamics the impurity's solution, and TRIQS the lattice sums. Our own scripts choose the bands, run the loop, fit the self-energy, and derive gaps, masses and γ.", "caveats": ["Whether and by how much the calculated U and J are raised was chosen here to suit measured gaps and heat capacities, perhaps including this crystal's."]}, "caution": "Some of these results are doubtful; see the notes after them.", "values": {"paramagnet's_state_by_DMFT_on_the_frontier_bands_(insulator_semimetal_bad_metal_damped_metal_or_Fermi_liquid)": "insulator", "paramagnet's_gap_by_DMFT_on_the_frontier_bands_in_eV": 4.6, "gap_clear_of_the_other_bands_in_DMFT_on_the_frontier_bands": false, "mass_enhancement_by_DMFT_on_the_frontier_bands": null, "electronic_heat_capacity_coefficient_γ_by_DMFT_on_the_frontier_bands_per_formula_unit_in_mJ/(mol_K²)": null, "paramagnet's_lasting_local_moment_along_one_axis_by_DMFT_on_the_frontier_bands_in_μB": 3.0, "instantaneous_local_moment_along_one_axis_by_DMFT_on_the_frontier_bands_in_μB": 2.99}, "structure": {"origin_choice": 2, "cell": {"a": 8.33}, "sites": [["Zn", "8a", 0.125, 0.125, 0.125], ["Cr", "16d", 0.5, 0.5, 0.5], ["O", "32e", 0.2611, 0.2611, 0.2611]], "relaxed_in": "r²SCAN+U (U = 1 eV on Cr)", "starting_structure": "a measured one from the Crystallography Open Database"}, "notes_on_the_results": {"notes": ["DMFT of the paramagnet at 600 K, by w2dynamics and TRIQS on Cr's t₂g bands alone, which in Quantum ESPRESSO's r²SCAN (with PBEsol's pseudopotentials) without spin are 1.90 eV wide and hold 3 electrons in three orbitals on each Cr. The constrained RPA, by our DFT code, gives 4.2 and 0.51 eV, which are raised by 15% to U = 4.8 and J = 0.58 eV, since it screens too much. That raise was chosen to suit known oxides, and near a Mott transition it decides whether there is a gap.", "The paramagnet is an insulator, with a gap of 4.6 eV, where the bands have none. That counts these bands alone. In r²SCAN the nearest others lie 3.2 eV below the Fermi level and 1.5 eV above it, so some may fall within the gap and narrow it.", "The number of electrons on each Cr fluctuates by ±0.13. Electrons in each orbital, lowest level first: 1.00; 1.00 × 2. The bands have 1.42 and 0.79.", "Its moment is 2.99 μB at any instant, as a root mean square along one axis, and 2.98 μB of that lasts rather than being screened. The states peak at roughly −2.5 and +3.2 eV from the middle of the gap."], "on_the_method": {"caveats": ["The paramagnet is an insulator, with a gap of 4.6 eV, where the bands have none. That counts these bands alone."]}}, "run_times": {"this_calculation": ["Quantum ESPRESSO, r²SCAN ground state and orbital-projected bands (14 atoms): 2.2 min on 16 vCPUs (AMD EPYC)."]}}